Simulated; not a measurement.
{"formula": "Rb2CuScBr6", "space_group": "Fm-3m", "property": "Bader charges", "method": {"name": "r²SCAN+rVV10, with Bader's analysis of the density", "program": "our DFT code", "known_error": "In our tests on over 100 crystals, our DFT code's and VASP's mean charges of an element differed by 0.01 e in the median, and by about 0.3 e at most, in perchlorates, where our DFT code's match a calculation with all the electrons."}, "notes": ["A Bader charge is not an oxidation state: in a salt it's usually smaller, and in an alloy it also counts how the atoms share the space.", "Our own script averages the atoms' charges, and gives any maximum of the density on a bond between two like atoms of a non-metal or metalloid to those atoms.", "The remaining notes are on the crystal's structure and ground state.", "r²SCAN binds monovalent Cu in halides too weakly against divalent Cu and the metal, by 0.3 to 0.5 eV for each Cu atom in our tests against measurement. So it makes the real CuCl, CuBr and CuI unstable, and halides with less Cu too stable.", "r²SCAN+rVV10 puts Cu's and Ag's filled d levels too high, so such a compound's gap is typically 1 to 2 eV too narrow, and can close."], "values": {"mean_charges_e": {"Rb": 0.87, "Cu": 0.65, "Sc": 1.89, "Br": -0.71}, "mean_basin_volumes_Å3": {"Rb": 28.7, "Cu": 12.7, "Sc": 10.3, "Br": 35.4}}, "structure": {"cell": {"a": 10.541}, "sites": [["Rb", "8c", 0.25, 0.25, 0.25], ["Cu", "4a", 0, 0, 0], ["Sc", "4b", 0.5, 0.5, 0.5], ["Br", "24e", 0.2495, 0, 0]], "relaxed_in": "r²SCAN+rVV10", "starting_structure": "a calculated one from the Open Quantum Materials Database"}, "ground_state": {"method": "r²SCAN+rVV10", "program": "our DFT code", "energy_above_hull_meV_per_atom": 36, "magnetic_order": "none"}, "run_times": {"this_property": ["Our DFT code, r²SCAN+rVV10 single point with Bader charges (10 atoms, 5×5×5 k-mesh): 11 s on 4 vCPUs (AMD EPYC)."]}}